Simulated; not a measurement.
{"formula": "LaAu2Si2", "space_group": "I4/mmm", "property": "surface energy and work function", "of": {"face": "(0 0 1)", "termination": "half a plane of Au, with Si at 1.38 Å beneath it as cut"}, "method": {"name": "r²SCAN on a slab", "program": "dft", "known_error": "In our r²SCAN tests, work functions were 0.2 eV too low on average and up to 0.7 (37 faces of 16 crystals), and five elements' mean surface energies within 21% of measurement; compounds' are untested."}, "notes": ["The surface stress is rough: in our test on one face of a metal, it went from 0.8 to 1.9 N/m with the mesh and the thickness.", "The cut leaves half of one plane on each side, and a face that ends in a whole plane can have very different values.", "The cut breaks 20.9 Au–Si (2.58 Å), 20.9 La–Au (3.37 Å) and 10.5 Au–Au (3.09 Å) bonds per nm², for the two new faces together.", "The slab is bare and stoichiometric. A learned potential (PET-OMat) chose its cut and starting positions, from which r²SCAN relaxed it. A reconstruction may have been missed, and no other thickness was tried.", "The values leave out spin–orbit coupling."], "structure": {"cell": {"a": 4.374, "c": 10.238}, "sites": [["La", "2a", 0, 0, 0], ["Au", "4d", 0, 0.5, 0.25], ["Si", "4e", 0, 0, 0.3844]], "relaxed_in": "r²SCAN", "starting_structure": "a measured one from the Crystallography Open Database", "slab": {"atoms": 30, "thickness_A": 15.4, "surface_cell": {"a": 6.19, "b": 6.19, "gamma": 90.0}}}, "values": {"surface_energy_J_per_m2": 1.16, "work_function_eV": 4.33, "tensile_surface_stress_averaged_over_directions_N_per_m": -0.1, "outer_atoms_move_out_from_slab_middle_A": {"Au": -0.47}}, "ground_state": {"method": "r²SCAN", "program": "dft", "energy_above_hull_meV_per_atom": 0, "magnetic_order": "none"}, "notes_on_the_results": {"notes": ["Another cut of this face gives 1.31 J/m², as the mean of its two sides.", "Another cut of this face gives 1.47 J/m²."]}, "run_times": {"this_property": ["The learned potential PET-OMat, first guess at the structure, which DFT may not use (5 atoms): 7 s on 4 vCPUs (AMD EPYC).", "The learned potential PET-OMat, screening and relaxations of candidate slabs, 3 runs (at most 112 atoms): from 26 s (1 face) to 99 s (12 faces) on 16 vCPUs, summing to 2.8 min.", "r²SCAN relaxation in a fixed cell, 6 runs (cell with vacuum): from 19 s (15 atoms, 81 k-points, 6 steps) to 1.8 min (40 atoms, 36 k-points, 6 steps) on 16 vCPUs (AMD EPYC), summing to 6.4 min.", "r²SCAN single point, 8 runs: from 22 s (10 atoms, 1,053 k-points) to 72 s (30 atoms, 91 k-points, cell with vacuum) on 16 vCPUs (AMD EPYC), summing to 5.5 min.", "r²SCAN single point, 4 runs: from 13 s (5 atoms, 13×13×13 k-mesh) to 62 s (5 atoms, 2,275 k-points) on 4 vCPUs (AMD EPYC), summing to 2.6 min.", "Together these used 4.1 vCPU-hours.", "These runs were for 6 cuts of its faces together."]}}